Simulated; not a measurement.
{"material": "amorphous SiO₂/largely crystalline HfO₂ with an oxide layer of 75% Ti and 25% W", "family": "dipole layers between amorphous silica and largely crystalline hafnia", "design": {"dopant": "W", "codopant": "Ti", "share": 75}, "added_cations_1e14_per_cm2": {"Ti": 5.44, "W": 1.81}, "method": "Learned potentials made this structure. NEP89 quenched the two films, and PET-MAD relaxed them, and then, with every mass set to 25 u, melted the middle of the stack at 5000 K, held it at 3200 K for 4.5 ps, cooled it to 1400 K in 9 ps and then to 100 K, and relaxed it. r²SCAN at 500 eV (PAW, Γ point, dipole correction) then relaxed it for up to 12 steps, towards 0.12 eV/Å. Atoms tagged 0 stayed where the potentials put them, and those tagged 2 moved as one body. The undoped stacks' and crystalline oxides' values were calculated beforehand in the DFT code, with the same PAW files. A threshold shift is the vacuum step of a blank, which is the same stack with a layer of HfO₂, less this stack's.", "check_against_measurements": "This method missed its check: for six elements, differences between mean shifts were 0.32 V off, where 0.25 was allowed and predicting no change gives 0.44. That supports a large change's direction, and not its size. The other quantities are unchecked. Measured with Ti alone, in other stacks: about +0.25 V for 1 nm of its oxide (Maeng et al., Applied Physics Letters 96, 082905, 2010). No measured shift was compared for W.", "limits": "There is no silicon channel, gate metal or fixed charge, and the layer was put at the interface by hand. The potentials have no explicit long-range electrostatics. PET-MAD's energies favour large dipoles more than r²SCAN's do, so it probably exaggerates differences between layers. The slab's free faces can set its gap. The melt's height is fixed by an assumed volume for each oxide, which the added thickness mostly repeats.", "note": "This is one small glass. Its step scatters from glass to glass by 0.6 to 1.2 V, depending on the layer, so only the mean of many is a prediction. A state's shares are as the DFT code divides it among the atoms, and another division would give other shares.", "zero_of_the_shifts": "The blank only adds HfO₂ to HfO₂, which should shift nothing, yet its vacuum step lies 0.26 ± 0.05 V from that of the stack with no layer, for an unknown cause. So the zero of these shifts is unsure by about that much, and those from the blank were mostly more negative than the measured ones. This layer's mean shift is negative from the blank and positive from the stack with no layer, so the calculation doesn't show which way it moves a threshold.", "threshold_shift_of_all_cells_V": {"mean": -0.244, "standard_error": 0.078, "cells": 125, "mean_from_the_stack_with_no_layer": 0.011}, "r2SCAN": {"vacuum_step_hafnia_less_silica_eV": -1.251, "slab_gap_eV": 2.77, "highest_filled_state_shares": {"O": 0.96, "Si": 0.0, "Hf": 0.04, "Ti": 0.0, "W": 0.0}, "lowest_empty_state_shares": {"O": 0.21, "Si": 0.0, "Hf": 0.02, "Ti": 0.71, "W": 0.06}, "threshold_shift_V": -0.177, "largest_force_left_eV_per_angstrom": 0.116, "dopants": {"Ti": {"effective_coordination_number": 4.28, "oxygen_bond_angstrom": 1.864, "share_of_its_oxygens_on_Si": 0.14, "share_of_its_oxygens_on_Hf": 0.62}, "W": {"effective_coordination_number": 4.3, "oxygen_bond_angstrom": 1.807, "share_of_its_oxygens_on_Si": 0.11, "share_of_its_oxygens_on_Hf": 0.67}}, "Si_O_Si_bridges": 45, "oxygens_on_one_Si": 6, "O_O_bonds": 0}, "structure_from_the_learned_potentials": {"cell_angstrom": [10.5, 10.5, 29.0], "elements": "O Si Si Si O O O Si O O O Si Si O Si O Si Si Si O Si O O Si O O O Si Si O O O O O Si O O Si O O Si O O O O Si O O Si O O O O Si O Si O O O Si Si O O Si O O O O O O O O O O O O O O O Hf O O O Hf O O O Hf O O Hf O Hf O O O O Hf O O O Hf O O Hf O O Hf Hf Hf O O O Hf O Hf O O O O O Hf Hf Hf Hf O O O Hf Hf O O Hf O O O Hf Hf Hf O Hf O O O Ti O O Ti O O O O Ti O O O O O W Ti O O O Ti W O O O O Ti", "tags": "00111100000110111001000110100110001110100111110011010100111110001101111012212111111212121221211121122221122121122121221212122111122212221121222111111111111111111111111111", "positions_angstrom": [[3.377, 3.662, 5.708], [4.443, 4.417, 6.692], [7.085, 6.426, 8.904], [4.575, 0.532, 12.359], [7.334, 7.212, 12.36], [3.895, 6.98, 12.518], [4.053, 10.207, 8.156], [3.452, 9.07, 7.153], [10.32, 10.194, 5.521], [0.429, 7.787, 6.804], [9.6, 4.135, 7.019], [3.628, 8.369, 11.77], [4.733, 10.029, 9.624], [0.727, 4.237, 5.064], [0.286, 4.829, 12.656], [6.023, 1.182, 12.571], [0.771, 7.509, 11.185], [1.226, 7.245, 8.153], [0.24, 4.218, 8.138], [0.944, 4.849, 14.112], [5.361, 7.169, 6.636], [0.87, 9.965, 7.976], [9.397, 2.346, 5.03], [8.277, 7.95, 11.288], [0.527, 1.288, 9.976], [4.699, 8.564, 6.249], [7.864, 1.417, 10.608], [9.644, 3.925, 5.432], [10.428, 0.563, 8.651], [1.997, 8.459, 11.694], [9.041, 10.268, 9.026], [4.219, 6.012, 6.569], [7.773, 5.666, 7.663], [6.551, 6.678, 5.644], [0.87, 2.813, 10.475], [5.132, 3.211, 10.497], [10.338, 3.716, 9.584], [0.819, 9.331, 6.476], [5.434, 3.877, 19.286], [2.749, 7.837, 7.991], [1.814, 3.294, 5.91], [8.082, 7.349, 9.777], [3.435, 4.375, 13.147], [4.222, 0.616, 10.756], [5.68, 5.166, 12.242], [4.086, 5.441, 12.15], [6.019, 4.172, 6.299], [0.948, 5.666, 8.249], [7.754, 10.448, 9.974], [6.31, 10.217, 9.285], [9.992, 1.498, 7.398], [9.83, 7.965, 11.757], [1.41, 1.772, 5.5], [3.79, 3.841, 9.793], [2.364, 9.515, 6.025], [7.235, 5.285, 6.154], [4.369, 9.463, 12.709], [2.441, 3.009, 10.122], [0.688, 7.732, 9.592], [7.465, 1.808, 12.124], [6.282, 4.221, 11.082], [4.112, 3.984, 8.216], [5.928, 7.349, 8.164], [10.37, 1.303, 5.816], [6.672, 5.193, 9.863], [0.516, 3.335, 11.973], [1.483, 3.366, 7.508], [7.79, 9.474, 11.255], [4.319, 8.589, 10.299], [9.246, 5.264, 12.953], [3.624, 5.266, 10.58], [8.346, 4.826, 5.037], [6.356, 9.228, 18.32], [3.405, 5.358, 22.152], [10.404, 0.107, 22.149], [8.75, 1.41, 20.201], [6.904, 7.885, 21.962], [1.435, 4.292, 16.844], [8.761, 8.815, 17.094], [5.277, 0.4, 18.358], [8.615, 9.242, 19.796], [3.214, 6.253, 15.263], [1.574, 6.734, 20.25], [10.405, 3.884, 23.538], [0.241, 9.769, 18.475], [8.653, 2.59, 23.909], [10.363, 1.868, 18.197], [1.654, 1.221, 22.432], [1.442, 1.596, 20.304], [5.154, 7.843, 23.917], [3.405, 3.883, 23.535], [8.668, 6.727, 20.31], [5.156, 1.22, 22.432], [7.404, 3.416, 11.908], [0.149, 4.602, 19.087], [5.533, 1.209, 20.155], [3.403, 2.632, 21.948], [6.81, 8.285, 16.42], [3.662, 9.695, 18.783], [1.658, 5.03, 23.969], [3.404, 0.105, 22.146], [8.654, 6.476, 22.449], [1.654, 2.59, 23.902], [8.516, 3.984, 20.171], [0.353, 2.311, 16.295], [8.655, 10.287, 23.966], [10.405, 5.36, 22.156], [7.002, 7.907, 19.784], [10.404, 9.14, 23.544], [8.911, 0.079, 18.18], [6.943, 2.376, 15.549], [5.154, 2.589, 23.904], [10.397, 2.636, 21.951], [8.7, 5.429, 18.634], [5.155, 5.029, 23.967], [10.452, 8.24, 19.901], [10.396, 7.887, 21.963], [8.652, 7.844, 23.924], [2.697, 7.108, 17.926], [6.903, 2.633, 21.949], [5.111, 7.166, 20.216], [8.654, 1.223, 22.434], [7.095, 2.622, 19.692], [5.157, 6.472, 22.445], [6.906, 3.882, 23.537], [10.357, 6.959, 18.267], [1.848, 0.716, 16.788], [8.443, 1.301, 13.292], [1.898, 0.298, 18.897], [3.405, 9.138, 23.541], [6.906, 5.358, 22.154], [1.656, 10.286, 23.963], [10.275, 2.839, 19.965], [5.153, 10.285, 23.964], [1.652, 7.844, 23.916], [8.656, 5.031, 23.97], [3.231, 7.894, 19.821], [2.632, 4.399, 14.939], [6.905, 9.138, 23.543], [9.193, 5.53, 16.621], [1.655, 6.473, 22.446], [6.905, 0.105, 22.149], [3.402, 7.883, 21.96], [2.78, 4.699, 19.153], [7.931, 0.986, 15.042], [9.416, 3.209, 15.358], [6.942, 10.014, 15.449], [7.865, 6.126, 13.72], [9.428, 0.739, 16.156], [7.208, 6.788, 18.114], [8.225, 7.399, 15.049], [3.526, 1.894, 18.502], [7.862, 3.932, 15.982], [0.917, 7.627, 15.912], [2.021, 2.334, 15.036], [4.165, 3.976, 16.643], [0.958, 5.955, 11.661], [7.634, 3.837, 17.847], [3.097, 0.7, 15.319], [9.763, 7.353, 16.369], [7.148, 1.25, 18.123], [1.734, 9.264, 20.286], [2.789, 9.482, 15.064], [3.037, 7.729, 16.119], [3.95, 3.638, 18.365], [3.654, 1.178, 13.562], [4.534, 0.805, 16.331], [4.824, 8.101, 16.289], [6.954, 5.06, 14.855], [1.357, 5.631, 18.152]]}, "structure_after_r2SCAN": {"cell_angstrom": [10.5, 10.5, 29.0], "elements": "O Si Si Si O O O Si O O O Si Si O Si O Si Si Si O Si O O Si O O O Si Si O O O O O Si O O Si O O Si O O O O Si O O Si O O O O Si O Si O O O Si Si O O Si O O O O O O O O O O O O O O O Hf O O O Hf O O O Hf O O Hf O Hf O O O O Hf O O O Hf O O Hf O O Hf Hf Hf O O O Hf O Hf O O O O O Hf Hf Hf Hf O O O Hf Hf O O Hf O O O Hf Hf Hf O Hf O O O Ti O O Ti O O O O Ti O O O O O W Ti O O O Ti W O O O O Ti", "tags": "00111100000110111001000110100110001110100111110011010100111110001101111012212111111212121221211121122221122121122121221212122111122212221121222111111111111111111111111111", "positions_angstrom": [[3.377, 3.662, 5.708], [4.443, 4.417, 6.692], [7.09, 6.438, 8.896], [4.571, 0.577, 12.342], [7.314, 7.256, 12.322], [3.871, 7.029, 12.486], [4.053, 10.207, 8.156], [3.452, 9.07, 7.153], [10.32, 10.194, 5.521], [0.429, 7.787, 6.804], [9.6, 4.135, 7.019], [3.609, 8.424, 11.759], [4.733, 10.059, 9.62], [0.727, 4.237, 5.064], [0.289, 4.875, 12.643], [6.033, 1.198, 12.548], [0.765, 7.546, 11.176], [1.226, 7.245, 8.153], [0.24, 4.218, 8.138], [0.938, 4.92, 14.105], [5.361, 7.169, 6.636], [0.87, 9.965, 7.976], [9.397, 2.346, 5.03], [8.273, 7.988, 11.259], [0.527, 1.3, 9.976], [4.699, 8.564, 6.249], [7.861, 1.462, 10.582], [9.644, 3.925, 5.432], [10.428, 0.563, 8.651], [1.978, 8.517, 11.681], [9.04, 10.278, 9.026], [4.219, 6.012, 6.569], [7.773, 5.666, 7.663], [6.551, 6.678, 5.644], [0.858, 2.83, 10.479], [5.108, 3.249, 10.51], [10.324, 3.719, 9.58], [0.819, 9.331, 6.476], [5.447, 4.023, 19.176], [2.749, 7.837, 7.991], [1.814, 3.294, 5.91], [8.091, 7.371, 9.758], [3.392, 4.427, 13.07], [4.216, 0.654, 10.739], [5.648, 5.221, 12.213], [4.062, 5.498, 12.093], [6.019, 4.172, 6.299], [0.948, 5.666, 8.249], [7.751, 10.488, 9.961], [6.308, 10.251, 9.28], [9.992, 1.498, 7.398], [9.82, 7.997, 11.75], [1.41, 1.772, 5.5], [3.774, 3.87, 9.786], [2.364, 9.515, 6.025], [7.235, 5.285, 6.154], [4.358, 9.51, 12.701], [2.426, 3.043, 10.125], [0.678, 7.746, 9.584], [7.46, 1.853, 12.096], [6.263, 4.262, 11.08], [4.112, 3.984, 8.216], [5.928, 7.349, 8.164], [10.37, 1.303, 5.816], [6.679, 5.215, 9.86], [0.508, 3.374, 11.973], [1.483, 3.366, 7.508], [7.792, 9.514, 11.241], [4.319, 8.625, 10.298], [9.245, 5.314, 12.911], [3.612, 5.32, 10.522], [8.346, 4.826, 5.037], [6.366, 9.376, 18.246], [3.42, 5.544, 22.086], [10.419, 0.293, 22.083], [8.768, 1.584, 20.14], [6.918, 8.072, 21.896], [1.432, 4.394, 16.786], [8.792, 8.953, 17.03], [5.292, 0.556, 18.291], [8.619, 9.404, 19.718], [3.256, 6.335, 15.196], [1.585, 6.911, 20.183], [10.42, 4.07, 23.472], [0.249, 9.938, 18.434], [8.668, 2.777, 23.844], [10.364, 2.04, 18.129], [1.669, 1.407, 22.366], [1.453, 1.764, 20.234], [5.168, 8.029, 23.852], [3.42, 4.069, 23.469], [8.684, 6.893, 20.245], [5.171, 1.406, 22.366], [7.379, 3.458, 11.91], [0.163, 4.768, 19.01], [5.54, 1.367, 20.091], [3.418, 2.818, 21.883], [6.832, 8.429, 16.365], [3.689, 9.838, 18.72], [1.673, 5.217, 23.903], [3.419, 0.291, 22.08], [8.669, 6.662, 22.383], [1.668, 2.776, 23.837], [8.527, 4.149, 20.102], [0.353, 2.467, 16.23], [8.67, 10.473, 23.9], [10.42, 5.546, 22.091], [7.016, 8.071, 19.716], [10.418, 9.326, 23.479], [8.933, 0.239, 18.121], [6.906, 2.522, 15.482], [5.169, 2.775, 23.838], [10.412, 2.822, 21.885], [8.717, 5.586, 18.577], [5.17, 5.216, 23.902], [10.466, 8.405, 19.839], [10.41, 8.073, 21.897], [8.667, 8.03, 23.858], [2.731, 7.242, 17.862], [6.918, 2.82, 21.884], [5.126, 7.333, 20.154], [8.669, 1.41, 22.369], [7.104, 2.776, 19.636], [5.172, 6.658, 22.38], [6.921, 4.069, 23.471], [10.373, 7.119, 18.206], [1.834, 0.85, 16.74], [8.465, 1.376, 13.253], [1.919, 0.448, 18.851], [3.419, 9.325, 23.475], [6.921, 5.545, 22.088], [1.67, 10.472, 23.897], [10.292, 3.006, 19.899], [5.168, 10.472, 23.898], [1.667, 8.03, 23.85], [8.671, 5.218, 23.904], [3.251, 8.055, 19.754], [2.656, 4.486, 14.876], [6.92, 9.324, 23.478], [9.202, 5.689, 16.559], [1.67, 6.659, 22.38], [6.92, 0.292, 22.083], [3.417, 8.07, 21.895], [2.775, 4.856, 19.067], [7.941, 1.136, 15.01], [9.385, 3.345, 15.314], [6.96, 10.168, 15.422], [7.907, 6.241, 13.702], [9.436, 0.877, 16.108], [7.227, 6.943, 18.052], [8.255, 7.558, 14.983], [3.536, 2.041, 18.445], [7.829, 4.056, 15.934], [0.966, 7.646, 15.873], [2.011, 2.439, 14.963], [4.171, 4.067, 16.55], [0.971, 5.996, 11.65], [7.653, 3.986, 17.788], [3.07, 0.796, 15.276], [9.78, 7.49, 16.304], [7.155, 1.406, 18.063], [1.753, 9.426, 20.226], [2.769, 9.574, 15.031], [3.073, 7.819, 16.05], [3.943, 3.787, 18.282], [3.644, 1.252, 13.515], [4.52, 0.908, 16.268], [4.856, 8.192, 16.208], [6.938, 5.227, 14.827], [1.357, 5.792, 18.049]]}, "run_times": ["melt and quench of 2 cells with the learned potential PET-MAD, 64 runs (170 atoms): 3,708 to 6,446 s each on 4 vCPUs (AMD EPYC).", "r²SCAN relaxation, 128 runs (170 atoms): 111 to 1,023 s each on 16 vCPUs (AMD EPYC, Intel Xeon).", "HSE06 single point, 4 runs (170 atoms): 633 to 946 s each on 16 vCPUs (AMD EPYC, Intel Xeon)."]}